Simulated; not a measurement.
{"material": "amorphous La₅₁Hf₄₉ oxynitride with 12% N", "family": "amorphous high-κ oxides", "design": {"base": "Hf", "second": "La", "second_percent": 51, "third": null, "third_percent": 0, "fourth": null, "fourth_percent": 0, "nitrogen": 12}, "nominal_atomic_percent": {"Hf": 18.52, "La": 19.27, "N": 7.47, "O": 54.75}, "method": "One cell of this glass, which learned potentials quenched from the melt and DFT then relaxed. One cell's values scatter about the glass's. Springs kept the hot anions from pairing. So fast a quench leaves more disorder than a real glass has, and the composition may really crystallise or unmix. VASP then calculated the cells in r²SCAN+rVV10 at one k-point, without spin. A cell counts as relaxed if no force is over 0.15 eV/Å. A learned potential proposes how the ions follow a strain or a field, and directions in which it slides are pinned. That can leave one cell's modulus a fifth too high. The moduli are Voigt's averages, an upper bound. Neighbours are counted within 1.32 times the cation's usual distance to its three nearest anions, and their means are over the cations. The mean bond length averages each kind of bond's median. The formation energy is from the elements' crystals and molecules, whose runs had their own cutoff and k-meshes, with no correction. The electrons' responses are plain r²SCAN's. The spectrum is of independent electrons on a finer mesh, with the empty bands raised by HSE06's shift. Tauc's line is fitted where α is 30,000 to 200,000 per cm, and no gap is given where it ends well below the cells' lowest transitions. The index is at 633 nm, from ε∞ in a finite field, with that spectrum's dispersion.", "check_against_measurements": {"summary": "Against measurements on dense films and bulk glasses of oxides and oxynitrides, this method's mean error, and its root-mean-square error in a change, were: density 1% low and 5% (45 cases); Young's modulus 18% low and 21% (29 cases); index 1% high and 3% (34 cases); dielectric constant κ 3% low and 37% (76 cases); Tauc gap 13% low and 23% (31 cases, and 1 with no value). Over amorphous materials of all sorts, they were 1% high and 2% for 50 bond lengths, and 1% high and 13% for 53 coordination numbers. No formation energy or thermal conductivity was compared.", "properties": {"density": {"bar": "met", "least_change_taken_as_resolved": "12%"}, "Young's modulus": {"bar": "missed, with an error in a change of 21% (23% among films), against a bar of 11% and 64% for predicting no change", "least_change_taken_as_resolved": "26%"}, "refractive index": {"bar": "missed, with an error in a change of 4.1% among films, against a bar of 3.5% and 19% for predicting no change", "least_change_taken_as_resolved": "7%"}, "dielectric constant κ": {"bar": "missed, with an error in a change of 37% (45% among films), against a bar of 15% and 90% for predicting no change", "least_change_taken_as_resolved": "57%"}, "Tauc gap": {"bar": "missed, with an error in a change of 23%, against a bar of 9% and 39% for predicting no change", "least_change_taken_as_resolved": "26%"}, "mean bond length": {"bar": "missed, with an error in a change of 2.7% among films, against a bar of 2% and 22% for predicting no change", "least_change_taken_as_resolved": "4%"}, "mean coordination number": {"bar": "missed, with an error in a change of 13% (15% among films), against a bar of 10% and 69% for predicting no change", "least_change_taken_as_resolved": "17%"}}}, "known_limit": "In the comparison with measurements, five of nine films with much La or Zr had a calculated κ of 1.6 to 1.8 times the measured one, though two of LaLuO₃ had a third too little. So a rise in κ that comes from adding either may not be real.", "atoms_in_the_cell": {"Hf": 18, "La": 19, "N": 7, "O": 54}, "density_g_per_cm3": 7.677, "youngs_modulus_gpa": 107.773, "mean_coordination": 6.486, "mean_bond_length_angstrom": 2.322, "formation_energy_ev_per_atom": -3.495, "bulk_modulus_gpa": 90.394, "shear_modulus_gpa": 41.41, "failures": [], "structure_from_the_learned_potential": {"cubic_cell_side_angstrom": 11.429, "positions_angstrom": {"Hf": [[6.643, 9.014, 0.048], [8.313, 7.627, 6.441], [8.895, 3.216, 9.719], [4.562, 5.421, 3.623], [8.72, 6.408, 9.529], [10.648, 6.113, 0.749], [2.91, 8.912, 8.676], [3.478, 1.527, 8.533], [0.054, 8.092, 9.058], [2.594, 10.829, 6.375], [0.765, 8.136, 2.549], [8.729, 9.792, 8.829], [5.542, 2.274, 6.473], [0.403, 2.322, 0.037], [7.123, 4.429, 4.921], [3.726, 9.408, 3.337], [3.585, 3.28, 0.17], [5.542, 8.108, 7.172]], "La": [[0.556, 4.551, 8.83], [10.907, 9.839, 5.492], [7.296, 10.329, 4.73], [10.629, 5.191, 4.98], [1.514, 4.351, 2.533], [8.933, 1.627, 6.402], [4.627, 1.53, 3.145], [9.983, 10.347, 0.805], [2.301, 3.178, 5.845], [2.36, 7.052, 5.86], [9.33, 3.093, 2.288], [6.502, 4.917, 0.631], [0.271, 0.377, 8.733], [2.88, 10.864, 0.153], [8.223, 7.239, 2.882], [6.417, 1.083, 10.514], [5.436, 5.063, 8.414], [3.209, 6.949, 0.229], [0.927, 0.834, 3.257]], "N": [[10.823, 6.548, 10.16], [9.747, 7.968, 7.905], [5.171, 3.56, 4.742], [6.614, 5.42, 3.128], [2.792, 11.026, 8.522], [1.184, 6.453, 1.423], [10.808, 2.488, 9.736]], "O": [[2.282, 9.607, 4.66], [6.527, 8.099, 5.38], [1.817, 7.128, 8.373], [9.595, 4.75, 8.503], [2.668, 5.15, 4.448], [7.808, 9.336, 1.633], [3.787, 1.019, 6.224], [3.783, 1.599, 10.499], [2.659, 2.262, 3.834], [3.056, 11.267, 2.446], [4.5, 4.836, 10.632], [2.138, 2.3, 1.305], [1.809, 3.829, 10.717], [5.294, 10.484, 11.357], [4.682, 8.112, 9.105], [10.656, 1.346, 1.53], [5.296, 10.584, 3.663], [0.431, 7.387, 4.375], [9.405, 0.056, 4.763], [0.08, 10.098, 2.685], [0.893, 5.03, 6.547], [5.609, 7.413, 0.634], [8.463, 5.941, 5.39], [11.421, 3.219, 3.953], [3.85, 4.834, 1.826], [5.495, 1.363, 8.369], [1.641, 2.264, 8.028], [2.651, 8.779, 1.726], [5.31, 2.541, 1.055], [10.967, 4.034, 0.892], [1.095, 9.387, 7.362], [1.959, 8.828, 10.429], [9.069, 8.598, 4.793], [7.36, 4.837, 9.813], [8.112, 1.789, 8.73], [9.764, 11.032, 7.541], [0.843, 0.36, 11.017], [8.581, 6.142, 0.291], [6.846, 1.001, 5.651], [9.861, 5.531, 2.76], [7.096, 6.755, 7.856], [7.323, 9.456, 7.359], [10.575, 9.731, 9.921], [4.064, 7.422, 3.77], [0.949, 0.378, 5.769], [8.081, 2.847, 0.149], [3.85, 9.137, 6.715], [7.852, 8.233, 10.026], [6.922, 3.691, 6.874], [8.003, 10.741, 10.516], [8.641, 3.262, 4.558], [4.545, 6.435, 6.69], [10.384, 8.024, 1.577], [4.039, 3.376, 7.547]]}}, "structure_relaxed_by_dft": {"cubic_cell_side_angstrom": 11.38, "positions_angstrom": {"Hf": [[6.664, 9.007, 0.097], [8.29, 7.656, 6.386], [8.824, 3.187, 9.616], [4.531, 5.427, 3.645], [8.662, 6.369, 9.429], [10.6, 6.101, 0.704], [2.919, 8.84, 8.656], [3.461, 1.526, 8.55], [0.058, 8.073, 9.013], [2.616, 10.801, 6.371], [0.76, 8.11, 2.515], [8.686, 9.755, 8.803], [5.58, 2.203, 6.502], [0.38, 2.322, 0.036], [7.066, 4.432, 4.957], [3.681, 9.41, 3.336], [3.549, 3.27, 0.218], [5.532, 8.081, 7.066]], "La": [[0.549, 4.557, 8.796], [10.914, 9.757, 5.498], [7.357, 10.309, 4.466], [10.56, 5.153, 5.004], [1.467, 4.348, 2.557], [8.958, 1.586, 6.305], [4.563, 1.547, 3.183], [9.988, 10.362, 0.801], [2.398, 3.226, 5.866], [2.326, 7.04, 5.839], [9.252, 3.128, 2.265], [6.463, 4.874, 0.625], [0.245, 0.407, 8.66], [2.821, 10.828, 0.197], [8.185, 7.178, 2.872], [6.365, 1.07, 10.513], [5.378, 5.105, 8.382], [3.251, 6.924, 0.244], [0.825, 0.868, 3.338]], "N": [[10.75, 6.491, 10.063], [9.718, 7.956, 7.849], [5.109, 3.524, 4.787], [6.578, 5.351, 3.118], [2.765, 10.976, 8.489], [1.197, 6.426, 1.389], [10.742, 2.478, 9.675]], "O": [[2.234, 9.559, 4.684], [6.534, 8.161, 5.273], [1.846, 7.051, 8.385], [9.542, 4.709, 8.377], [2.636, 5.154, 4.424], [7.766, 9.376, 1.741], [3.797, 1.016, 6.182], [3.766, 1.572, 10.506], [2.576, 2.279, 3.857], [2.982, 11.235, 2.503], [4.468, 4.806, 10.602], [2.087, 2.296, 1.337], [1.8, 3.786, 10.667], [5.241, 10.393, 11.315], [4.666, 7.913, 8.995], [10.553, 1.347, 1.526], [5.262, 10.576, 3.621], [0.426, 7.351, 4.343], [9.49, 0.098, 4.626], [0.126, 10.075, 2.619], [0.904, 5.044, 6.521], [5.655, 7.379, 0.679], [8.401, 5.957, 5.326], [11.287, 3.185, 3.955], [3.816, 4.801, 1.847], [5.469, 1.266, 8.365], [1.65, 2.298, 8.015], [2.643, 8.752, 1.719], [5.289, 2.514, 1.08], [10.922, 4.03, 0.883], [1.103, 9.272, 7.374], [1.992, 8.802, 10.413], [9.083, 8.58, 4.736], [7.309, 4.807, 9.737], [8.086, 1.717, 8.649], [9.72, 10.943, 7.462], [0.788, 0.354, 10.967], [8.545, 6.073, 0.289], [6.859, 0.95, 5.581], [9.858, 5.519, 2.752], [7.09, 6.706, 7.769], [7.275, 9.37, 7.362], [10.525, 9.697, 9.88], [4.018, 7.416, 3.734], [0.926, 0.385, 5.869], [8.01, 2.809, 0.102], [3.836, 9.098, 6.699], [7.823, 8.185, 9.994], [6.911, 3.66, 6.88], [7.958, 10.677, 10.524], [8.562, 3.263, 4.533], [4.609, 6.377, 6.472], [10.345, 8.003, 1.525], [4.092, 3.334, 7.593]]}}, "run_times": ["melt and quench on the learned potential PET-MAD-S 1.6 (with VASP's single points, to correct its pressure), 6 runs (98 to 103 atoms): 4,439 to 13,623 s each on 4 vCPUs (AMD EPYC, Intel Xeon).", "r²SCAN+rVV10 relaxation in VASP, 6 runs (98 to 103 atoms): 853 to 8,049 s each on 16 vCPUs (AMD EPYC, Intel Xeon).", "r²SCAN response to a field in VASP, 4 runs (98 to 103 atoms): 2,945 to 4,804 s each on 16 vCPUs (AMD EPYC, Intel Xeon).", "r²SCAN+rVV10 force constants in VASP, 4 runs (98 to 103 atoms): 952 to 2,969 s each on 16 vCPUs (AMD EPYC).", "r²SCAN+rVV10 elastic constants in VASP, 6 runs (98 to 103 atoms): 1,770 to 2,801 s each on 16 vCPUs (AMD EPYC, Intel Xeon).", "HSE06 levels in VASP, 4 runs (98 to 103 atoms): 501 to 574 s each on 16 vCPUs (AMD EPYC, Intel Xeon).", "r²SCAN optical spectrum in VASP, 4 runs (98 to 103 atoms): 952 to 1,509 s each on 16 vCPUs (AMD EPYC, Intel Xeon).", "r²SCAN response to a field in VASP (again, by damped steps, as the Born charges had missed their sum rule) (103 atoms): 4,392 s on 16 vCPUs (AMD EPYC)."]}